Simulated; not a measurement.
{"subject": "A step of wet etching: the Sc–O bond of Sc(OH)₂(H₂O)–OSi(OH)₃, attacked in water by HCl, with 3 further water molecules", "context": "The cluster is a free molecule that stands for one site of a silicate of Sc, with no lattice to hold it. A metal starts with at most four neighbours here, fewer than it has in many solids, and so may react far more easily than its film. Its levels include its uptake of water, which is taken to be fast, so they aren't like for like with a nonmetal's. It can take up only the case's own few waters, which it shares with any second metal, so it may still have too few. The etchant is met in hydrochloric acid and the SC-2 clean. Clusters and etchants are crossed systematically, so this needn't be a workable etch, and one step's rate isn't a film's etch rate.", "cluster_smiles": "O[Si](O)(O)[O:2][Sc:1]([OH])([OH])<-[OH2]", "etchant_smiles": "[ClH:3]", "numbered_atoms": "1 is the centre, 2 leaves it, and 3 or an atom like it attacks. Protons on N, O, S and halogens are free to move, so the names are of the starting forms.", "total_charge": 0, "method": {"search": "A learned potential (OrbMol-v2), with a correction for the solvent that we fitted to DFT, searched at random for the complexes, intermediates and saddles, with protons passing directly or by way of the other molecules. It kept only paths on which the named etchant breaks the named bond, though a water may bind the centre too, and which leave the cluster's other bonds whole. So an attack by another of the molecules, on another bond or on a capping group may be faster. It also left out structures with a further bridge to a metal, which can be much lower. Most of that search ran on a quicker network that we taught to copy the potential, which then refined the lowest. A second search tried more of the waters on each metal, and other ways of sharing them and their protons, at the minima and saddles of the likelier paths, and a third did so again at those that then seemed to decide the barrier. DFT converged those that seemed clearly lower, and ωB97M-V chose among them. B3LYP-D4 binds each of a metal's ligands about 10 kJ/mol more weakly than ωB97M-V. That, and its liking for H₃O⁺, were then allowed for in choosing those forms, the paths and the side wells. All structures are closed shells, so no path by way of radicals, or of the solid's own electrons and holes, was searched.", "structures_and_vibrations": "B3LYP-D4 in PySCF, in a C-PCM continuum of water with SMD's radii (but at least 2 Å for metals), then converged the lowest candidates, followed each saddle downhill to both its ends by relaxations in short steps, and gave the vibrations, by differences of its forces. Its basis is def2-SVP on H to F, and def2-TZVP on heavier atoms without the main groups' f functions, with diffuse functions on N, chalcogens and halogens. Every structure, vibration and energy here is from DFT or beyond. ", "energies": "Final energies are single points by PySCF, in the def2-TZVPD basis with density fitting, in SMD's continuum of water at 25 °C, with SMD18's radii for Br and I and at least 2 Å for each metal. Elements past Kr have def2's scalar-relativistic core potentials, and there is no other relativity, no spin–orbit coupling and no counterpoise correction. The second continuum is C-PCM, with 1.2 times the van der Waals radii (1.32 Å for H, and at least 2.4 Å for metals) and no surface tensions. The values in a vacuum are on the same structures. There most ions with two or more negative charges don't bind their last electrons, which only the basis holds in. CCSD(T) is a composite estimate of its basis limit in a vacuum, with ωB97M-V's solvation energy added: Hartree–Fock in quadruple zeta, MP2's correlation extrapolated from triple and quadruple zeta (both by PySCF), and Psi4's DLPNO-CCSD(T) less its local MP2 in triple zeta, with its normal cut-offs, but for a tight one on pairs and looser ones on triples. The bases are jun-cc-pV(n+d)Z for H, B to F and Al to Cl, cc-pwCVnZ for the d block, and aug-cc-pwCVnZ less its highest diffuse shell for the heavier p block, with core potentials from Cu on. The d block's outer cores and the heavier p block's d shells are correlated, and other cores are frozen. On 14 small reactions of ours, the local approximation was 0.014 eV (0.6% of their mean size) from canonical CCSD(T) on average, and at most 0.04 eV (3%), and bound every complex a little too weakly.", "charges_and_bond_orders": "Charges, Wiberg's bond orders (both in intrinsic atomic orbitals) and frontier levels are ωB97M-V's in SMD. Atoms are numbered by their lines in that point's own structure, and angles are in degrees.", "free_energies": "A free energy adds to each method's energy the zero-point and thermal terms of a rigid rotor and harmonic oscillator, with Grimme's free-rotor entropy for soft modes, at 1 mol/L. Each state is the lowest arrangement that was found for it, with no symmetry number or entropy of conformers, so values are for one bond. Changes of conformer and of hydrogen bonds, the moves of protons away from an intermediate's centre or within the reactants' and products' complexes, and a metal's uptake of water are all taken to be fast.", "barriers_and_rates": "The barrier is the largest rise in free energy along the path, from the separate reactants, their complex, or any intermediate that is reached before that rise's top. B3LYP-D4, with estimated thermal terms, judges which minima off the path are so reached. But where such a minimum seemed deep enough to raise the barrier, and its way in lay within about 30 kJ/mol of that top, ωB97M-V at 25 °C settles it for all methods. Every method's barrier is along the path that is lowest by ωB97M-V, which needn't be its own lowest. Rates are Eyring's, with no tunnelling or recrossing. The continuum is that of pure water at 25 °C at every temperature, which is a rough stand-in for a hot or concentrated bath, and its own entropy is counted in the energy. Bringing molecules together costs a gas's entropy here, so a barrier from the separate reactants probably grows too fast with temperature, by roughly 15 kJ/mol in 100 K, and these rates give no reliable activation energy."}, "known_errors": "These calculations missed their check against measurements, in every method. On 31 measured rates of molecules in water, ωB97M-V's barriers are 13 kJ/mol (17%) off on average, which is over a hundredfold in rate. It orders 49 of 53 clearly different pairs of molecules' rates rightly, but its differences are about as far off as the measured ones are large. Against 19 etch rates of Si, Ge and their compounds, each taken as one site's barrier, it's 27 kJ/mol (30%) off, and orders only 16 of 21 clear pairs rightly, so it doesn't predict selectivities. Its 22 activation energies are 30 kJ/mol (51%) too low on average. No molecule tested an oxidation, fluoride's attack on Si, or any bond of Si or Ge but Si–O, and nothing tested HfO₂, ZrO₂, a low-k film or any III–V compound but AlN. For metals, ωB97M-V's barriers are 15 kJ/mol (29%) too low on average for eight exchanges on dissolved Al and Ga. Against nine etch rates of metals' oxides they are 44 (54%) too low, and order only 8 of 14 clear pairs rightly. In our own tests, three new searches in place of the one, with an earlier and less thorough way of following them up, moved 102 barriers by 4 kJ/mol (6%) on average, 13 of them by over 10, and by at most 26. Converging and vibrating the structures again in a triple-zeta basis on every atom moved 21 smaller cases' barriers by 1.2 kJ/mol (1.4%) on average, and by at most 4. The forces leave out the grid's response. Adding it, on a finer grid, moved 34 structures' free energies by 0.3 kJ/mol on average (0.4% of a typical barrier), and by at most 3.", "separate_reactants": {"about": "The zero of every level is the cluster alone at 1 mol/L, and the etchant together with its waters at 1 mol/L, each in the continuum. That leaves out the coming together of Cl⁻ and H₃O⁺ from a dilute bath, whose free energy is +22 kJ/mol by ωB97M-V at 1 mol/L, from three waters round each. Its metal has taken up no more water there, so the other levels include any that it then binds.", "cluster": {"centre": "Sc6", "centre's_charge": 1.48, "centre's_neighbours": [{"atoms": "Sc6–O5", "group": "O(Si), which leaves", "length_ang": 1.986, "bond_order": 0.64, "charge": -1.02, "hydrogen_bonds_accepted": 0}, {"atoms": "Sc6–O7", "group": "OH", "length_ang": 1.944, "bond_order": 0.8, "charge": -0.92, "hydrogen_bonds_accepted": 0, "angle_from_the_leaving_atom": 112}, {"atoms": "Sc6–O8", "group": "OH", "length_ang": 1.941, "bond_order": 0.8, "charge": -0.92, "hydrogen_bonds_accepted": 0, "angle_from_the_leaving_atom": 113}, {"atoms": "Sc6–O9", "group": "OH₂", "length_ang": 2.166, "bond_order": 0.34, "charge": -0.72, "hydrogen_bonds_accepted": 0, "angle_from_the_leaving_atom": 92}], "highest_filled_eV": -10.788, "lowest_empty_eV": 0.459}, "etchant_with_its_waters": {"molecules": "Cl⁻ + H₃O⁺ + 2 H₂O", "highest_filled_eV": -9.665}}, "mechanism": "binding first: the metal takes a new group, beside its waters or in place of one, and the bond breaks afterwards", "lowest_path_found": [{"point": "the reactants' complex", "molecules": "ScSiH₁₂O₉⁺ + Cl⁻ + H₂O", "free_energy_at_25_C_kJ_per_mol": {"ωB97M-V": -104.6, "PBE0-D3(BJ)": -88.5, "r²SCAN-D4": -94.3, "LC-ωPBE-D3(BJ)": -94.8, "ωB97M-V in C-PCM": -118.7}, "energy_without_thermal_terms_by_ωB97M-V_kJ_per_mol": -178.4, "centre": "Sc6", "centre's_charge": 1.35, "centre's_neighbours": [{"atoms": "Sc6–O5", "group": "O(Si), which leaves", "length_ang": 1.979, "bond_order": 0.68, "charge": -0.98, "hydrogen_bonds_accepted": 0}, {"atoms": "Sc6–O7", "group": "OH", "length_ang": 1.952, "bond_order": 0.83, "charge": -0.89, "hydrogen_bonds_accepted": 0, "angle_from_the_leaving_atom": 102}, {"atoms": "Sc6–O8", "group": "OH₂", "length_ang": 2.203, "bond_order": 0.33, "charge": -0.72, "hydrogen_bonds_accepted": 0, "angle_from_the_leaving_atom": 91}, {"atoms": "Sc6–O9", "group": "OH₂", "length_ang": 2.211, "bond_order": 0.33, "charge": -0.71, "hydrogen_bonds_accepted": 0, "angle_from_the_leaving_atom": 91}, {"atoms": "Sc6–O11", "group": "OH₂", "length_ang": 2.251, "bond_order": 0.29, "charge": -0.7, "hydrogen_bonds_accepted": 0, "angle_from_the_leaving_atom": 171}, {"atoms": "Sc6–O13", "group": "OH₂", "length_ang": 2.271, "bond_order": 0.27, "charge": -0.74, "hydrogen_bonds_accepted": 0, "angle_from_the_leaving_atom": 92}]}, {"point": "saddle 1", "what": "Between the two ends of its descents, Sc6–Cl10 forms.", "unstable_mode_per_cm": "43i", "that_mode_mostly_changes": ["Sc6–Cl10"], "free_energy_at_25_C_kJ_per_mol": {"ωB97M-V": -74.1, "PBE0-D3(BJ)": -63.4, "r²SCAN-D4": -67.4, "LC-ωPBE-D3(BJ)": -68.5, "ωB97M-V in C-PCM": -85.4}, "energy_without_thermal_terms_by_ωB97M-V_kJ_per_mol": -145.4, "centre": "Sc6", "centre's_charge": 1.38, "centre's_neighbours": [{"atoms": "Sc6–O5", "group": "O(Si), which leaves", "length_ang": 1.978, "bond_order": 0.68, "charge": -1.0, "hydrogen_bonds_accepted": 0}, {"atoms": "Sc6–O7", "group": "OH", "length_ang": 1.927, "bond_order": 0.86, "charge": -0.88, "hydrogen_bonds_accepted": 0, "angle_from_the_leaving_atom": 106}, {"atoms": "Sc6–O8", "group": "OH₂", "length_ang": 2.186, "bond_order": 0.34, "charge": -0.73, "hydrogen_bonds_accepted": 0, "angle_from_the_leaving_atom": 156}, {"atoms": "Sc6–O9", "group": "OH₂", "length_ang": 2.197, "bond_order": 0.33, "charge": -0.71, "hydrogen_bonds_accepted": 0, "angle_from_the_leaving_atom": 87}, {"atoms": "Sc6–Cl10", "group": "Cl", "length_ang": 3.501, "bond_order": 0.13, "charge": -0.7, "hydrogen_bonds_accepted": 3, "angle_from_the_leaving_atom": 76}, {"atoms": "Sc6–O13", "group": "OH₂", "length_ang": 2.16, "bond_order": 0.37, "charge": -0.72, "hydrogen_bonds_accepted": 0, "angle_from_the_leaving_atom": 93}]}, {"point": "intermediate 1", "what": "an intermediate with the bond whole, and a new group other than water on the metal", "molecules": "ScSiH₁₀O₈Cl + 2 H₂O", "free_energy_at_25_C_kJ_per_mol": {"ωB97M-V": -97.0, "PBE0-D3(BJ)": -79.8, "r²SCAN-D4": -86.2, "LC-ωPBE-D3(BJ)": -86.7, "ωB97M-V in C-PCM": -117.4}, "energy_without_thermal_terms_by_ωB97M-V_kJ_per_mol": -177.0, "centre": "Sc6", "centre's_charge": 1.25, "centre's_neighbours": [{"atoms": "Sc6–O5", "group": "O(Si), which leaves", "length_ang": 1.987, "bond_order": 0.66, "charge": -0.99, "hydrogen_bonds_accepted": 0}, {"atoms": "Sc6–O7", "group": "OH", "length_ang": 2.005, "bond_order": 0.66, "charge": -0.89, "hydrogen_bonds_accepted": 1, "angle_from_the_leaving_atom": 100}, {"atoms": "Sc6–O8", "group": "OH₂", "length_ang": 2.248, "bond_order": 0.28, "charge": -0.74, "hydrogen_bonds_accepted": 0, "angle_from_the_leaving_atom": 90}, {"atoms": "Sc6–O9", "group": "OH₂", "length_ang": 2.28, "bond_order": 0.27, "charge": -0.71, "hydrogen_bonds_accepted": 0, "angle_from_the_leaving_atom": 169}, {"atoms": "Sc6–Cl10", "group": "Cl", "length_ang": 2.467, "bond_order": 0.71, "charge": -0.57, "hydrogen_bonds_accepted": 0, "angle_from_the_leaving_atom": 97}, {"atoms": "Sc6–O11", "group": "OH₂", "length_ang": 2.27, "bond_order": 0.28, "charge": -0.73, "hydrogen_bonds_accepted": 0, "angle_from_the_leaving_atom": 91}]}, {"point": "saddle 2", "what": "Between the two ends of its descents, H23 moves from O11 to O5 and H27 moves from O13 to O11.", "unstable_mode_per_cm": "754i", "that_mode_mostly_changes": ["O11–H27", "O13–H27"], "free_energy_at_25_C_kJ_per_mol": {"ωB97M-V": -57.4, "PBE0-D3(BJ)": -51.4, "r²SCAN-D4": -61.4, "LC-ωPBE-D3(BJ)": -55.7, "ωB97M-V in C-PCM": -78.6}, "energy_without_thermal_terms_by_ωB97M-V_kJ_per_mol": -120.0, "centre": "Sc6", "centre's_charge": 1.28, "centre's_neighbours": [{"atoms": "Sc6–O5", "group": "OH(Si), which leaves", "length_ang": 2.24, "bond_order": 0.3, "charge": -0.9, "hydrogen_bonds_accepted": 0}, {"atoms": "Sc6–O7", "group": "OH", "length_ang": 1.992, "bond_order": 0.68, "charge": -0.86, "hydrogen_bonds_accepted": 1, "angle_from_the_leaving_atom": 87}, {"atoms": "Sc6–O8", "group": "OH₂", "length_ang": 2.187, "bond_order": 0.35, "charge": -0.71, "hydrogen_bonds_accepted": 0, "angle_from_the_leaving_atom": 85}, {"atoms": "Sc6–O9", "group": "OH₂", "length_ang": 2.206, "bond_order": 0.33, "charge": -0.69, "hydrogen_bonds_accepted": 0, "angle_from_the_leaving_atom": 87}, {"atoms": "Sc6–Cl10", "group": "Cl", "length_ang": 2.444, "bond_order": 0.75, "charge": -0.54, "hydrogen_bonds_accepted": 0, "angle_from_the_leaving_atom": 176}, {"atoms": "Sc6–O13", "group": "OH₂", "length_ang": 2.138, "bond_order": 0.41, "charge": -0.81, "hydrogen_bonds_accepted": 0, "angle_from_the_leaving_atom": 83}], "other_changing_bonds": [{"atoms": "O5–H23", "length_ang": 1.056, "bond_order": 0.59}, {"atoms": "O11–H23", "length_ang": 1.461, "bond_order": 0.23}, {"atoms": "O11–H27", "length_ang": 1.256, "bond_order": 0.39}, {"atoms": "O13–H27", "length_ang": 1.168, "bond_order": 0.46}]}, {"point": "intermediate 2", "what": "an intermediate with the bond whole, and a new group other than water on the metal", "molecules": "ScSiH₁₀O₈Cl + 2 H₂O", "free_energy_at_25_C_kJ_per_mol": {"ωB97M-V": -72.5, "PBE0-D3(BJ)": -58.0, "r²SCAN-D4": -64.5, "LC-ωPBE-D3(BJ)": -66.5, "ωB97M-V in C-PCM": -87.6}, "energy_without_thermal_terms_by_ωB97M-V_kJ_per_mol": -144.6, "centre": "Sc6", "centre's_charge": 1.26, "centre's_neighbours": [{"atoms": "Sc6–O5", "group": "OH(Si), which leaves", "length_ang": 2.317, "bond_order": 0.24, "charge": -0.87, "hydrogen_bonds_accepted": 0}, {"atoms": "Sc6–O7", "group": "OH", "length_ang": 1.939, "bond_order": 0.86, "charge": -0.88, "hydrogen_bonds_accepted": 0, "angle_from_the_leaving_atom": 174}, {"atoms": "Sc6–O8", "group": "OH", "length_ang": 2.04, "bond_order": 0.57, "charge": -0.85, "hydrogen_bonds_accepted": 2, "angle_from_the_leaving_atom": 83}, {"atoms": "Sc6–O9", "group": "OH₂", "length_ang": 2.251, "bond_order": 0.3, "charge": -0.72, "hydrogen_bonds_accepted": 0, "angle_from_the_leaving_atom": 84}, {"atoms": "Sc6–Cl10", "group": "Cl", "length_ang": 2.523, "bond_order": 0.6, "charge": -0.58, "hydrogen_bonds_accepted": 1, "angle_from_the_leaving_atom": 85}, {"atoms": "Sc6–O11", "group": "OH₂", "length_ang": 2.229, "bond_order": 0.3, "charge": -0.73, "hydrogen_bonds_accepted": 0, "angle_from_the_leaving_atom": 79}]}, {"point": "saddle 3", "what": "Between the two ends of its descents, Sc6–O5 breaks.", "unstable_mode_per_cm": "66i", "that_mode_mostly_changes": ["O5–Sc6"], "free_energy_at_25_C_kJ_per_mol": {"ωB97M-V": -44.9, "PBE0-D3(BJ)": -38.4, "r²SCAN-D4": -43.4, "LC-ωPBE-D3(BJ)": -41.3, "ωB97M-V in C-PCM": -57.1}, "energy_without_thermal_terms_by_ωB97M-V_kJ_per_mol": -120.4, "centre": "Sc6", "centre's_charge": 1.28, "centre's_neighbours": [{"atoms": "Sc6–O5", "group": "OH(Si), which leaves", "length_ang": 3.136, "bond_order": 0.06, "charge": -0.88, "hydrogen_bonds_accepted": 1}, {"atoms": "Sc6–O7", "group": "OH₂", "length_ang": 2.235, "bond_order": 0.3, "charge": -0.74, "hydrogen_bonds_accepted": 0, "angle_from_the_leaving_atom": 86}, {"atoms": "Sc6–O8", "group": "OH₂", "length_ang": 2.201, "bond_order": 0.32, "charge": -0.72, "hydrogen_bonds_accepted": 0, "angle_from_the_leaving_atom": 74}, {"atoms": "Sc6–O9", "group": "OH", "length_ang": 1.99, "bond_order": 0.69, "charge": -0.87, "hydrogen_bonds_accepted": 1, "angle_from_the_leaving_atom": 75}, {"atoms": "Sc6–Cl10", "group": "Cl", "length_ang": 2.411, "bond_order": 0.8, "charge": -0.52, "hydrogen_bonds_accepted": 0, "angle_from_the_leaving_atom": 176}, {"atoms": "Sc6–O13", "group": "OH", "length_ang": 1.99, "bond_order": 0.67, "charge": -0.88, "hydrogen_bonds_accepted": 1, "angle_from_the_leaving_atom": 77}]}, {"point": "the products' complex", "molecules": "ScH₈O₅Cl + SiH₄O₄ + H₂O", "free_energy_at_25_C_kJ_per_mol": {"ωB97M-V": -77.2, "PBE0-D3(BJ)": -62.5, "r²SCAN-D4": -69.4, "LC-ωPBE-D3(BJ)": -69.6, "ωB97M-V in C-PCM": -94.9}, "energy_without_thermal_terms_by_ωB97M-V_kJ_per_mol": -149.4, "centre": "Sc6", "centre's_charge": 1.26, "centre's_neighbours": [{"atoms": "Sc6–O5", "group": "OH(Si), which leaves", "length_ang": 4.142, "bond_order": 0, "charge": -0.89, "hydrogen_bonds_accepted": 1}, {"atoms": "Sc6–O7", "group": "OH", "length_ang": 2.008, "bond_order": 0.66, "charge": -0.87, "hydrogen_bonds_accepted": 1}, {"atoms": "Sc6–O8", "group": "OH₂", "length_ang": 2.237, "bond_order": 0.29, "charge": -0.72, "hydrogen_bonds_accepted": 0}, {"atoms": "Sc6–O9", "group": "OH₂", "length_ang": 2.254, "bond_order": 0.29, "charge": -0.73, "hydrogen_bonds_accepted": 0}, {"atoms": "Sc6–Cl10", "group": "Cl", "length_ang": 2.477, "bond_order": 0.69, "charge": -0.58, "hydrogen_bonds_accepted": 0}, {"atoms": "Sc6–O11", "group": "OH", "length_ang": 2.003, "bond_order": 0.67, "charge": -0.86, "hydrogen_bonds_accepted": 1}, {"atoms": "Sc6–O13", "group": "OH₂", "length_ang": 2.262, "bond_order": 0.29, "charge": -0.72, "hydrogen_bonds_accepted": 0}]}], "barrier": {"at_25_C_kJ_per_mol": {"ωB97M-V": 59.7, "PBE0-D3(BJ)": 50.1, "r²SCAN-D4": 50.9, "LC-ωPBE-D3(BJ)": 53.5, "ωB97M-V in C-PCM": 61.6}, "range_over_the_methods_kJ_per_mol": 11.5, "that_range_as_percent_of_ωB97M-V's_barrier": 19, "by_ωB97M-V_it_runs": "from the reactants' complex to saddle 3", "its_parts_by_ωB97M-V_kJ_per_mol": {"energy_in_a_vacuum": 37.6, "the_continuum": 20.4, "zero_point_energy": -2.2, "thermal_enthalpy": -3.6, "minus_T_times_entropy": 7.5}, "the_same_rise_by_the_structures'_B3LYP-D4_kJ_per_mol": 55.3}, "rates": [{"celsius": 25, "barrier_by_ωB97M-V_kJ_per_mol": 59.7, "log10_of_the_rate_per_second_with_1_mol_per_L_of_etchant_with_its_parts_together": {"ωB97M-V": 2.3, "PBE0-D3(BJ)": 4.0, "r²SCAN-D4": 3.9, "LC-ωPBE-D3(BJ)": 3.4, "ωB97M-V in C-PCM": 2.0}}, {"celsius": 80, "barrier_by_ωB97M-V_kJ_per_mol": 61.2, "log10_of_the_rate_per_second_with_1_mol_per_L_of_etchant_with_its_parts_together": {"ωB97M-V": 3.8, "PBE0-D3(BJ)": 5.2, "r²SCAN-D4": 5.1, "LC-ωPBE-D3(BJ)": 4.7, "ωB97M-V in C-PCM": 3.5}}], "another_path": {"mechanism": "binding first: the metal takes a new group, beside its waters or in place of one, and the bond breaks afterwards", "points": ["the reactants' complex", "saddle 1", "intermediate 1", {"point": "saddle 4", "what": "Between the two ends of its descents, Sc6–O5 breaks.", "unstable_mode_per_cm": "104i", "that_mode_mostly_changes": ["O5–Sc6"], "free_energy_at_25_C_kJ_per_mol": {"ωB97M-V": -39.8, "PBE0-D3(BJ)": -26.0, "r²SCAN-D4": -37.0, "LC-ωPBE-D3(BJ)": -33.5, "ωB97M-V in C-PCM": -58.1}, "energy_without_thermal_terms_by_ωB97M-V_kJ_per_mol": -120.7, "centre": "Sc6", "centre's_charge": 1.31, "centre's_neighbours": [{"atoms": "Sc6–O5", "group": "O(Si), which leaves", "length_ang": 2.899, "bond_order": 0.1, "charge": -1.05, "hydrogen_bonds_accepted": 2}, {"atoms": "Sc6–O7", "group": "OH", "length_ang": 1.978, "bond_order": 0.71, "charge": -0.87, "hydrogen_bonds_accepted": 1, "angle_from_the_leaving_atom": 82}, {"atoms": "Sc6–O8", "group": "OH₂", "length_ang": 2.213, "bond_order": 0.33, "charge": -0.71, "hydrogen_bonds_accepted": 0, "angle_from_the_leaving_atom": 69}, {"atoms": "Sc6–O9", "group": "OH₂", "length_ang": 2.216, "bond_order": 0.32, "charge": -0.75, "hydrogen_bonds_accepted": 0, "angle_from_the_leaving_atom": 56}, {"atoms": "Sc6–Cl10", "group": "Cl", "length_ang": 2.489, "bond_order": 0.69, "charge": -0.56, "hydrogen_bonds_accepted": 0, "angle_from_the_leaving_atom": 150}, {"atoms": "Sc6–O11", "group": "OH₂", "length_ang": 2.226, "bond_order": 0.33, "charge": -0.69, "hydrogen_bonds_accepted": 0, "angle_from_the_leaving_atom": 130}, {"atoms": "Sc6–O13", "group": "OH₂", "length_ang": 2.215, "bond_order": 0.32, "charge": -0.73, "hydrogen_bonds_accepted": 0, "angle_from_the_leaving_atom": 82}]}, "the products' complex"], "barrier_at_25_C_kJ_per_mol": {"ωB97M-V": 64.8, "PBE0-D3(BJ)": 62.5, "r²SCAN-D4": 57.3, "LC-ωPBE-D3(BJ)": 61.2, "ωB97M-V in C-PCM": 60.6}}, "net_reaction": {"about": "That bond's reaction with the neutral reagent, between separate molecules in the continuum with no explicit water, each at 1 mol/L but for water, which is pure. Against eight measured equilibria, ωB97M-V's net reactions are 28 kJ/mol (109%) too favourable for the four in which HF replaces a borate's OH, and 6 (47%) off on average for the rest.", "smiles": "Cl + O[Si](O)(O)[O][Sc]([OH])([OH])<-[OH2] >> O[Si](O)(O)O + [OH][Sc]([OH])(<-[OH2])[Cl]", "free_energy_at_25_C_kJ_per_mol": {"ωB97M-V": -52.0, "PBE0-D3(BJ)": -53.0, "r²SCAN-D4": -52.8, "LC-ωPBE-D3(BJ)": -49.2, "CCSD(T)": -51.2, "ωB97M-V in C-PCM": -46.6}, "energy_without_thermal_terms_by_ωB97M-V_kJ_per_mol": -41.4}, "starts_in_the_search": 11412, "series": ["M(OH)₂(H₂O)–OSi(OH)₃, in which what changes is the element M", "Sc(OH)₂(H₂O)–OSi(OH)₃ with each etchant"], "structures_ang": {"the separate cluster": ["O -0.132 0.197 2.012", "Si 0.941 1.092 1.107", "O 0.708 2.700 1.350", "O 2.470 0.918 1.681", "O 0.716 0.595 -0.393", "Sc -0.360 -0.673 -1.479", "O 0.755 -2.048 -2.282", "O -1.607 0.225 -2.665", "O -1.371 -1.436 0.277", "H -0.171 0.307 2.974", "H -0.132 3.085 1.061", "H 2.876 0.041 1.634", "H 0.630 -2.492 -3.133", "H -1.900 -0.051 -3.544", "H -2.337 -1.528 0.316", "H -1.086 -0.931 1.083"], "the reactants' complex": ["O -2.012 0.939 -1.849", "Si -1.162 -0.463 -2.153", "O 0.031 -0.190 -3.242", "O -2.136 -1.505 -2.982", "O -0.668 -1.003 -0.739", "Sc 0.404 -0.922 0.923", "O 0.168 -2.717 1.653", "O -1.266 0.046 1.985", "O 2.252 -1.363 -0.209", "Cl 2.694 1.010 -2.146", "O 1.714 -0.488 2.701", "O -1.519 2.241 0.472", "O 1.030 1.222 0.512", "H -2.375 1.425 -2.605", "H 0.870 0.212 -2.913", "H -2.972 -1.759 -2.565", "H 0.550 -3.100 2.454", "H -1.508 0.917 1.570", "H 2.514 -0.679 -0.879", "H 3.056 -1.574 0.292", "H -1.181 0.203 2.938", "H 1.928 0.426 2.948", "H 1.597 -0.976 3.530", "H -1.799 1.877 -0.405", "H -1.984 3.082 0.594", "H 1.532 1.329 -0.331", "H 0.243 1.810 0.446"], "saddle 1": ["O -2.659 -1.648 -0.236", "Si -2.009 -0.966 -1.579", "O -0.974 -2.033 -2.335", "O -3.338 -0.698 -2.507", "O -1.110 0.327 -1.300", "Sc 0.716 0.882 -0.778", "O 1.298 2.147 -2.110", "O 2.561 0.820 0.393", "O 1.423 -1.014 -1.633", "Cl -0.118 -1.556 1.591", "O -1.758 0.995 2.347", "O 2.083 0.223 2.923", "O -0.010 2.188 0.782", "H -2.000 -1.743 0.487", "H -1.254 -2.950 -2.473", "H -3.208 -0.325 -3.391", "H 0.799 2.417 -2.894", "H 2.497 0.609 1.371", "H 0.674 -1.585 -1.944", "H 2.020 -1.581 -1.119", "H 3.332 0.343 0.049", "H -1.334 0.109 2.263", "H -1.697 1.218 3.289", "H 2.754 -0.298 3.390", "H 1.374 -0.419 2.689", "H 0.622 2.715 1.296", "H -0.687 1.824 1.431"], "intermediate 1": ["O -1.006 -2.291 -1.371", "Si -0.147 -2.323 0.054", "O -1.157 -2.307 1.347", "O 0.575 -3.808 0.046", "O 0.860 -1.090 0.024", "Sc 1.281 0.840 0.240", "O 0.966 1.048 2.209", "O -0.889 1.361 -0.033", "O 1.508 3.107 0.136", "Cl 3.737 0.618 0.176", "O 1.243 1.150 -2.009", "O -1.242 0.185 -2.469", "O -1.528 0.179 2.369", "H -1.697 -2.957 -1.506", "H -1.353 -1.429 1.761", "H 0.988 -4.108 0.869", "H 1.590 0.690 2.855", "H -1.416 0.993 0.710", "H 1.040 3.613 0.819", "H 1.291 3.538 -0.706", "H -1.245 -0.765 -2.197", "H 1.965 0.755 -2.522", "H 0.401 0.797 -2.393", "H -1.260 0.994 -0.869", "H -1.871 0.274 -3.200", "H -0.592 0.515 2.509", "H -2.044 0.424 3.151"], "saddle 2": ["O 0.542 1.764 -2.289", "Si 0.768 1.941 -0.691", "O 2.310 1.744 -0.199", "O 0.401 3.474 -0.239", "O -0.188 0.811 0.054", "Sc -1.055 -1.125 -0.664", "O -0.821 -0.418 -2.511", "O 0.994 -1.878 -0.518", "O -3.027 -0.152 -0.501", "Cl -1.953 -3.307 -1.300", "O 0.181 0.134 2.428", "O 2.449 -0.545 1.287", "O -1.265 -1.508 1.429", "H 0.033 0.924 -2.536", "H 2.518 0.923 0.309", "H -0.398 3.877 -0.612", "H -0.961 -0.878 -3.349", "H 1.496 -1.941 -1.346", "H -3.364 0.085 0.378", "H -3.220 0.604 -1.080", "H 1.602 -1.450 0.150", "H -0.169 0.651 3.166", "H -0.037 0.681 1.091", "H 1.724 -0.312 1.934", "H 3.184 -0.921 1.793", "H -1.143 -2.407 1.767", "H -0.602 -0.770 2.047"], "intermediate 2": ["O -2.328 2.218 0.805", "Si -0.886 2.157 0.033", "O -0.125 3.492 0.581", "O -0.989 2.128 -1.585", "O -0.094 0.756 0.441", "Sc -0.499 -1.345 -0.445", "O -0.671 -3.170 -1.079", "O -0.449 -0.334 -2.216", "O -0.203 -2.033 1.678", "Cl -2.924 -0.874 0.066", "O 1.728 -1.332 -0.346", "O 0.745 0.224 2.913", "O 2.164 0.262 -2.462", "H -2.826 1.378 0.744", "H 0.698 3.766 0.149", "H -0.820 1.212 -1.980", "H -0.771 -4.006 -0.606", "H 0.243 0.668 1.374", "H -0.947 -2.463 2.128", "H 0.130 -1.338 2.292", "H -0.881 -0.717 -2.994", "H 2.095 -0.756 -1.072", "H 2.168 -2.192 -0.428", "H 1.691 0.318 3.106", "H 0.282 0.647 3.654", "H 2.291 1.195 -2.234", "H 1.177 0.138 -2.517"], "saddle 3": ["O 1.929 2.121 -0.057", "Si 0.565 2.093 0.835", "O -0.737 2.763 0.123", "O 0.933 2.929 2.193", "O 0.154 0.515 1.106", "Sc -0.272 -0.620 -1.787", "O -2.093 -1.623 -0.965", "O 0.615 -2.250 -0.603", "O 1.533 0.216 -1.834", "Cl -0.521 -1.618 -3.967", "O -2.188 -0.796 1.550", "O 2.161 -1.305 1.398", "O -1.271 1.101 -1.839", "H 1.899 1.430 -0.789", "H -1.045 2.210 -0.662", "H 0.217 3.173 2.798", "H -2.923 -1.434 -1.430", "H 1.242 -2.003 0.125", "H 2.325 -0.339 -1.887", "H -2.907 -0.176 1.745", "H 0.885 -0.117 1.308", "H -1.376 -0.238 1.468", "H 2.274 -1.817 2.214", "H 3.048 -0.986 1.163", "H 0.029 -2.935 -0.243", "H -2.243 -1.355 -0.009", "H -2.232 1.060 -1.955"], "the products' complex": ["O 0.701 2.455 -2.162", "Si -0.286 3.237 -1.144", "O -1.815 2.685 -1.111", "O -0.273 4.803 -1.624", "O 0.392 3.051 0.368", "Sc -0.340 -0.962 -0.352", "O 0.463 -0.119 -1.988", "O 0.900 0.416 0.899", "O 1.494 -2.234 -0.035", "Cl -1.445 -2.818 -1.565", "O -1.889 0.287 -0.125", "O 0.866 -3.934 2.004", "O -0.931 -1.901 1.619", "H 0.645 1.439 -2.136", "H -1.916 1.752 -0.717", "H -0.884 5.425 -1.202", "H 0.300 -0.506 -2.860", "H 1.858 0.268 0.874", "H 1.413 -2.955 0.634", "H 1.897 -2.631 -0.823", "H 0.766 1.388 0.767", "H -2.478 0.214 0.639", "H -0.086 3.426 1.124", "H 1.436 -3.977 2.788", "H 0.589 -4.849 1.833", "H -0.372 -2.658 1.917", "H -1.005 -1.302 2.378"], "saddle 4": ["O 2.555 1.243 0.280", "Si 1.229 2.097 -0.288", "O 1.475 3.708 -0.032", "O 1.149 2.000 -1.924", "O -0.009 1.422 0.447", "Sc -0.539 -1.250 -0.545", "O 0.197 -0.491 -2.216", "O 1.412 -1.181 0.497", "O -1.999 0.415 -0.616", "Cl 0.167 -3.613 -0.883", "O -2.443 -2.175 -1.232", "O -0.307 0.528 2.872", "O -1.253 -1.533 1.534", "H 3.422 1.401 -0.124", "H -0.105 0.949 1.976", "H 0.794 1.106 -2.193", "H 0.876 -0.983 -2.700", "H 1.999 -1.926 0.295", "H -2.767 0.338 -0.030", "H -1.332 1.052 -0.163", "H 1.963 -0.356 0.453", "H -3.096 -1.631 -1.701", "H -2.421 -3.037 -1.677", "H 0.554 0.332 3.268", "H 1.616 4.002 0.880", "H -0.928 -0.812 2.156", "H -2.210 -1.604 1.668"]}, "run_times": ["search by a learned potential (OrbMol-v2) plus a model of solvation (27 atoms): 558 s on 32 vCPUs (AMD EPYC).", "convergence of saddles, with the descents to their ends, by B3LYP-D4 in C-PCM water, in PySCF, 6 runs (27 atoms): 623 to 1,064 s each on 16 vCPUs (AMD EPYC).", "relaxation of the lowest candidates by B3LYP-D4 in C-PCM water, in PySCF, 4 runs (27 atoms): 497 to 640 s each on 16 vCPUs (AMD EPYC, Intel Xeon).", "search by a learned potential (OrbMol-v2) plus a model of solvation, 6 runs (11 to 27 atoms): 124 to 1,382 s each on 16 vCPUs (AMD EPYC, Intel Xeon).", "vibrations by B3LYP-D4 in C-PCM water, in PySCF, 10 runs (27 atoms): 504 to 829 s each on 32 vCPUs (AMD EPYC, Intel Xeon).", "def2-TZVPD single points in PySCF, in four functionals in SMD water, and in ωB97M-V also in C-PCM and a vacuum, 11 runs (27 atoms): 646 to 1,017 s each on 8 vCPUs (AMD EPYC, Intel Xeon).", "relaxation of the lowest candidates by B3LYP-D4 in C-PCM water, in PySCF (16 atoms): 270 s on 8 vCPUs (Intel Xeon).", "vibrations by B3LYP-D4 in C-PCM water, in PySCF (16 atoms): 265 s on 16 vCPUs (Intel Xeon).", "relaxation of the lowest candidates by B3LYP-D4 in C-PCM water, in PySCF, 4 runs (2 to 11 atoms): 16 to 324 s each on 4 vCPUs (AMD EPYC, Intel Xeon).", "vibrations by B3LYP-D4 in C-PCM water, in PySCF, 4 runs (2 to 11 atoms): 7 to 170 s each on 4 vCPUs (AMD EPYC).", "search by a learned potential (OrbMol-v2) plus a model of solvation, 3 runs (2 to 9 atoms): 9 to 208 s each on 4 vCPUs (AMD EPYC).", "def2-TZVPD single points in PySCF, in four functionals in SMD water, and in ωB97M-V also in C-PCM and a vacuum, 5 runs (2 to 16 atoms): 9 to 438 s each on 4 vCPUs (AMD EPYC, Intel Xeon)."]}